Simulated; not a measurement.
{"formula": "Rb2Pd3US6", "space_group": "Fmmm", "property": "orbital make-up of the electronic states", "method": {"name": "r²SCAN, with Löwdin's projections of the states", "program": "our DFT code", "known_error": "In our tests on 61 crystals, our DFT code and VASP agreed within 0.05 eV on a centre and 1 point on a share nine times in ten, but another choice of orbitals often changes a share by 10 to 60% of itself, and typically moves a centre by 0.1 eV, or by 0.3 for an early metal's d and 0.7 for a metal's p."}, "notes": ["Our DFT code projects the states on free atoms' orbitals, made orthogonal by Löwdin's method, and our own script averages over energy, so counts and shares are approximate.", "A shell's centre is the mean energy of the middle 80% of its filled states, over all its element's atoms, and its marks are the means around their 10% and 90% points. Its count includes its share of the bonds, so a formally empty shell has one too.", "Energies are from the valence-band top, and states are counted down to −12 eV, or −17 for Rb 4p, U 6d and S 3p. A shell may have gaps between its marks, so its centre is a mean and needn't be a level. Weight in a distant band can pull a mark far out, and the centre too.", "In reality the 5f states of U are much changed by spin–orbit coupling and by correlation, which are left out, so their figures are only a rough guide.", "The shares of the highest filled and the lowest empty state are means over any states that are degenerate with them. Those within 0.3 eV can differ, since a flatter band nearby can outweigh that state.", "The rest of the states lies in shells that aren't named, such as most elements' outer s, or in no orbital, as between the atoms. Most metals' empty p shells aren't projected on, so their neighbours' counts and shares take in part of that weight.", "The d shell of U is wide enough to take in part of the neighbours' states, so its weight in the filled states can be too high.", "These states are calculated without spin–orbit coupling, which would split Rb 4p.", "The remaining notes are on the crystal's structure and ground state.", "A partly filled 5f shell has several states in r²SCAN, and a calculation can end in one that is up to 0.1 eV per atom above the lowest, with another gap and another ranking of the magnetic orders.", "The ground state's moments on uranium are the spins alone, without the orbital moments that spin–orbit coupling brings. The real moments on uranium, and their order, may be quite different, or they may vanish.", "r²SCAN puts the filled 5f levels of uranium too high and the empty ones too low, so the real gap may be much wider than r²SCAN's.", "r²SCAN can choose the wrong magnetic order, or give one to a crystal that really has none."], "caution": "The crystal's structure or ground state is in some doubt; see the notes after the results.", "values": {"filled_shells": {"Rb 4p": {"electrons_per_atom": 6.0, "centre_eV": -11.29, "lower_mark_eV": -11.5, "upper_mark_eV": -11.1}, "Pd 4d": {"electrons_per_atom": 8.9, "centre_eV": -3.27, "lower_mark_eV": -5.4, "upper_mark_eV": -1.4}, "U 6d": {"electrons_per_atom": 2.5, "centre_eV": null, "lower_mark_eV": null, "upper_mark_eV": -1.8}, "U 5f": {"electrons_per_atom": 2.8, "centre_eV": -0.93, "lower_mark_eV": -3.0, "upper_mark_eV": -0.2}, "S 3p": {"electrons_per_atom": 4.6, "centre_eV": -3.29, "lower_mark_eV": -5.4, "upper_mark_eV": -1.3}}, "shares_within_0.3_eV_of_the_valence_band_top_percent": {"U 5f": 74, "S 3p": 19, "Pd 4d": 5, "the rest": 2}, "shares_within_0.3_eV_of_the_conduction_band_bottom_percent": {"U 5f": 57, "S 3p": 20, "Pd 4d": 15, "U 6d": 5, "the rest": 3}, "shares_of_the_highest_filled_state_percent": {"U 5f": 77, "S 3p": 20, "the rest": 2}, "shares_of_the_lowest_empty_state_percent": {"U 5f": 56, "S 3p": 19, "Pd 4d": 17, "U 6d": 5, "the rest": 2}, "other_spins_edge_below_the_valence_band_top_eV": 0.85, "other_spins_edge_above_the_conduction_band_bottom_eV": 0.38, "top_and_bottom_have_opposite_spins": false}, "structure": {"cell": {"a": 9.806, "b": 14.679, "c": 16.954}, "sites": [["Rb", "8f", 0.25, 0.25, 0.25], ["Rb", "8h", 0, 0.2022, 0], ["Pd", "8g", 0.3235, 0, 0], ["Pd", "16n", 0.1613, 0, 0.1582], ["U", "8i", 0, 0, 0.3326], ["S", "16m", 0, 0.109, 0.2006], ["S", "32p", 0.1922, 0.1099, 0.3992]], "relaxed_in": "r²SCAN", "starting_structure": "a measured one from the Crystallography Open Database"}, "ground_state": {"method": "r²SCAN", "program": "our DFT code", "energy_above_hull_meV_per_atom": 0, "magnetic_order": "ferromagnetic", "kind_of_order_is_decided_in_this_method": false}, "notes_on_the_results": {"notes": ["Part of U 6d lies far down, among the s bands, which pull its lower mark down to −13.2 eV, and can pull its centre too, which comes out at −4.91 eV, so neither is given as a value.", "The highest energy at which Rb 4p holds most of the states is −10.97 eV, and the next band begins 4.65 eV above that.", "The remaining notes are on the crystal's structure and ground state.", "The magnetic order is undecided, since the lowest states are too close to rank with confidence."]}, "run_times": {"this_property": ["Our DFT code, r²SCAN single point with density of states (24 atoms, 4×4×4 k-mesh, 8×8×8 k-mesh for the density of states, spin-polarised): 2.6 min on 16 vCPUs (AMD EPYC)."]}}